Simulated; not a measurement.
{"formula": "LaCrAl5", "space_group": "P4/mmm", "property": "electric field gradients and quadrupole couplings", "method": {"name": "r²SCAN", "program": "dft", "known_error": "In our tests on 74 crystals, none a known magnet or with a U, 83 quadrupole couplings lay typically 10% from the measured ones, but small ones can be far off, and in four salts with nearly degenerate d orbitals Fe's Mössbauer splittings were mostly 1.6 to 3 times too large."}, "notes": ["The gradients are for atoms at rest. Vzz is the tensor's principal value of largest size. A coupling is the size of eQVzz/h, for the isotope's tabulated quadrupole moment Q (Stone, IAEA, INDC(NDS)-0833, 2021). A site's number counts its element's sites in the structure's order.", "The gradients are those of the magnetic state, whose order, uneven filling of the orbitals or slight distortion can give a site a gradient or an asymmetry that the structure's symmetry forbids. Where it makes a site's atoms differ, the largest is given. An NQR line leaves out the hyperfine field of that order, which would split it.", "The remaining notes are on the crystal's structure and ground state.", "r²SCAN puts the magnetic metals Cr, Fe and Co too low in energy beside many of their compounds, so one that has been made can seem unstable, most of all where that element is among its competing phases.", "r²SCAN can give a metal moments that are too large, or that the real one lacks, and can choose the wrong order."], "caution": "Some of these results are doubtful; see the notes after them.", "values": {"sites": {"La": {"Vzz_1e21_V_per_m2": -4.79, "asymmetry": 0.0, "isotope": "139La", "quadrupole_coupling_size_MHz": 23.9, "highest_NQR_line_MHz": 5.12}, "Cr": {"Vzz_1e21_V_per_m2": -0.86, "asymmetry": 0.0, "isotope": "53Cr", "quadrupole_coupling_size_MHz": 3.13, "highest_NQR_line_MHz": 1.57}, "Al1": {"Vzz_1e21_V_per_m2": 1.75, "asymmetry": 0.0, "Vzz_axis": "along c", "isotope": "27Al", "quadrupole_coupling_size_MHz": 6.2, "highest_NQR_line_MHz": 1.86}, "Al2": {"Vzz_1e21_V_per_m2": 3.91, "asymmetry": 0.5, "Vzz_axis": "at right angles to c", "isotope": "27Al", "quadrupole_coupling_size_MHz": 13.9, "highest_NQR_line_MHz": 3.98}}}, "structure": {"cell": {"a": 4.456, "c": 7.126}, "sites": [["La", "1a", 0, 0, 0], ["Cr", "1b", 0, 0, 0.5], ["Al", "1c", 0.5, 0.5, 0], ["Al", "4i", 0, 0.5, 0.3092]], "relaxed_in": "r²SCAN", "starting_structure": "a guess, made by putting other elements into a known structure and scaling its cell"}, "ground_state": {"method": "r²SCAN", "program": "dft", "energy_above_hull_meV_per_atom": 193, "magnetic_order": "antiferromagnetic"}, "notes_on_the_results": {"notes": ["By Löwdin's projections, Al1's p orbital along the axis of Vzz holds 0.62 electrons, and the two across it 0.69 each on average; Al2's p orbital along the axis of Vzz holds 0.53 electrons, and the two across it 0.76 each on average. These counts move charge from anions to cations, so they compare only between sites with like neighbours, and to about 0.03 electron. In our tests such counts followed large changes of a gradient, but not always those of about 10%.", "At La and Cr, a coarser mesh of k-points may change the gradient by up to a quarter, or by 0.04 × 10²¹ V/m² where it is small."]}, "run_times": {"this_property": ["r²SCAN single point with electric field gradients, 2 runs (14 atoms, spin-polarised): 12 s (324 k-points) and 17 s (726 k-points) on 16 vCPUs (AMD EPYC).", "r²SCAN single point (14 atoms, 324 k-points, spin-polarised): 13 s on 16 vCPUs (AMD EPYC).", "Together these used 11 vCPU-minutes."]}}